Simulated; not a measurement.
{"property": "adsorption energy", "adsorbate": "CoCp2", "adsorbate_name": "bis(cyclopentadienyl)cobalt", "adsorbate_formula": "C10H10Co", "surface": "bare monoclinic HfO₂(-111)", "series": ["Adsorption of compounds of Co on bare monoclinic HfO₂(-111), changing the ligands", "Adsorption of the compounds MCp2 on bare monoclinic HfO₂(-111), changing the central atom M", "Adsorption of CoCp2 on bare oxides, changing the oxide", "Adsorption of CoCp2 on monoclinic HfO₂(-111), changing how the surface is ended"], "definition": "The energy of the slab with one adsorbate, less those of the relaxed clean slab and the free adsorbate, so that a negative one means binding. It has no zero-point, thermal or spin–orbit term.", "method": "Plane-wave PAW DFT, with a dipole correction and Gaussian smearing of 0.01 eV, extrapolated to none. r²SCAN+rVV10 relaxed the slabs at a cutoff of 570 eV with the Γ point. rev-vdW-DF2, RPBE-D3, HSE06-D3 and ωB97M-V are self-consistent single points on those structures, at 510 eV (570 for ωB97M-V). D3 is the dftd3 library's, with zero damping for RPBE and Becke–Johnson damping for HSE06. The free adsorbate is in a box, at Γ, relaxed from a conformer that the learned potential OrbMol chose. The DFT code's cutoffs are the middle of a smooth edge, and its single points have its search for lower electronic states. Its runs with the adsorbate are spin-polarised, with the total moment held.", "slab": "The slab was cut from the bulk crystal, with 3 trilayers, of which the lowest is held. Its back is bare and relaxed. Its cell has 72 O and 36 Hf, and one adsorbate on one side, which is 0.76 per nm².", "search": "The learned potential PET-MAD with D3 and another learned potential proposed poses from 240 starts and 48 further moves. DFT took a few steps in 14 trials, and went on to relax 4. The search was for the whole molecule, and didn't look for its reactions, whose products may lie much lower. A further search with PET-MAD, from 80 more starts, let the molecule's ligands slip on its metal, and DFT's trials include its best whole poses. Starts were put in contact, so a barrier may lie between the gas and a structure here.", "known_errors": "Against 25 measured energies of small molecules on bare MgO, TiO₂ and ZnO, r²SCAN+rVV10 passed our check. It missed them by 0.12 eV on average (20% of their mean), always binding too strongly, and changes between like cases by 0.08 eV (23%). The other methods' errors in the energies were 9% in rev-vdW-DF2, 17% in RPBE-D3, 24% in HSE06-D3 and 19% in ωB97M-V. None of those adsorbates had Co, so this case counts as unchecked. In 76 adsorptions of molecules on silicon and, less often, its oxide and nitride, mostly weak ones, the mean differences from our values corrected to CCSD(T) were 8% (0.05 eV) for r²SCAN+rVV10, 10% for rev-vdW-DF2, 12% for ωB97M-V, 15% for RPBE-D3 and 17% for HSE06-D3. In 70 random cases, two searches that were at least as thorough as this one differed by over 0.05 eV in five (by up to 1.2 eV, or about 50%), and in a sixth only one of them found a minimum with the molecule whole. So a lower structure is missed in a few per cent or more. In 25 cases, 1.3 to 2 times the area moved the energy by 0.02 eV on average (1%), and 0.19 at most. In 27 cases on nine crystalline faces, a slab half as thick again moved it by 0.01 eV on average (1%) and 0.08 at most, but on rutile TiO₂(110) the thickness moved it by up to 0.3 eV (12%).", "adsorption_energy_eV": {"r²SCAN+rVV10": -1.12, "rev-vdW-DF2": -0.9, "RPBE-D3": -0.88, "HSE06-D3": -1.16, "ωB97M-V": -1.15}, "agreement": "The 5 functionals agree on the sign. They span 0.28 eV, or 25% of r²SCAN+rVV10's value.", "log10_of_the_desorption_rate_per_s": {"about": "Only an estimate, which takes the binding energy for the barrier. Its prefactor of 1e16 per second is assumed, and could be off by two or three powers of ten. Each 0.1 eV of error in the energy is about another, and r²SCAN+rVV10 mostly binds too strongly, so the true rate is probably higher, and may lie outside the range. A reaction may come first.", "150 °C": {"r²SCAN+rVV10": 3, "range_over_the_functionals": [2, 6]}, "300 °C": {"r²SCAN+rVV10": 6, "range_over_the_functionals": [6, 8]}}, "in_r²SCAN+rVV10": {"geometry": {"about": "A bond here is a distance within 0.4 Å of the sum of two covalent radii, or 0.3 Å with H, and a partial one within about 0.7 Å.", "binding": "Its C is near enough to the surface's Hf for a long or partial bond.", "bonds_to_the_surface": {"adsorbate C (which had bonds to 2 C, 1 H and 1 Co) to surface Hf (which had bonds to 6 O)": {"ang": [2.97], "bond_index_ICOBI": [0.08]}}, "height_of_its_lowest_C_over_the_outermost_O_ang": 1.52, "its_most_changed_bonds_free_and_adsorbed_ang": {"Co–C": [[2.109, 2.042], [2.11, 2.059], [2.054, 2.09], [2.092, 2.125]], "C–C": [[1.414, 1.441], [1.414, 1.437], [1.405, 1.426], [1.442, 1.422]]}, "largest_move_in_the_slab_but_for_H_ang": {"O": 0.15}, "shortest_distance_to_its_periodic_images_ang": 7.55}, "parts_of_the_energy_eV": {"straining_the_slab": 0.16, "straining_the_adsorbate": 0.03, "joining_the_two_in_those_shapes": -1.31}, "rVV10's_term_within_the_whole_eV": -0.53, "bader_charges_e": {"net_on_the_adsorbate's_atoms": 0.07, "at_its_closest_bonds_before_and_after": {"adsorbate C (which had bonds to 2 C, 1 H and 1 Co)": [-0.11, -0.19], "surface Hf (which had bonds to 6 O)": [2.69, 2.69]}}, "dipole_of_the_free_adsorbate_debye": 0.04, "shift_of_the_vacuum_level_on_adsorption_eV": -0.71, "moments_muB": {"free_adsorbate": 1.0, "clean_slab": 0.0, "slab_with_the_adsorbate": 1.0, "of_which_on_the_adsorbate_by_hirshfeld": 0.94}, "other_relaxed_structures": [{"binding": "1 of its C is bonded to 1 Hf of the surface.", "closest_bonds": ["adsorbate C (which had bonds to 2 C, 1 H and 1 Co) to surface Hf (which had bonds to 6 O), 2.81 Å"], "energy_from_the_same_zero_eV": -1.08}], "structure": {"about": "In Å, from the slab's nearest atom, with z along the outward normal.", "cell_ang": [[11.87, 0.0, 0.0], [-4.945, 11.033, 0.0], [0.0, 0.0, 30.0]], "adsorbate": ["Co -0.20 -3.62 3.40", "C 1.16 -3.07 4.91", "C 0.73 -4.40 5.10", "C -0.70 -4.38 5.25", "C -1.14 -3.04 5.20", "C -0.01 -2.24 4.91", "H 2.17 -2.75 4.72", "H 1.36 -5.28 5.11", "H -1.32 -5.25 5.40", "H -2.16 -2.70 5.27", "H -0.01 -1.17 4.75", "C 0.26 -4.83 1.78", "C -1.15 -4.71 1.96", "C -1.52 -3.35 1.76", "C -0.31 -2.60 1.63", "C 0.78 -3.54 1.53", "H 0.81 -5.76 1.82", "H -1.82 -5.53 2.16", "H -2.51 -2.94 1.90", "H -0.24 -1.54 1.49", "H 1.83 -3.27 1.48"], "nearest_atoms_of_the_slab": ["O 0.00 0.00 0.00", "O 2.92 -4.69 -0.55", "O -0.67 -7.33 0.01", "O -0.14 -2.45 -1.27", "Hf -2.14 -3.06 -1.12", "O -3.35 -4.62 -0.44", "Hf 1.01 -4.25 -1.39", "O -0.93 -4.81 -1.05", "O -2.73 -0.96 -0.52", "Hf -2.19 -6.47 -0.91", "O 2.93 -0.90 -0.43", "Hf 1.08 -0.81 -1.45", "Hf 4.10 -2.80 -0.90", "Hf -1.52 0.89 -0.90", "O 2.27 -8.26 -0.43", "O 2.24 -2.71 -2.12", "O 1.43 -6.26 -1.92"]}}, "orbital_levels_from_the_vacuum_eV": {"about": "A thin slab's edges differ from a thick crystal's, and may be those of either face. An empty level within 1.2 eV of the vacuum is left out.", "r²SCAN+rVV10": {"clean_slab_over_the_whole_zone": {"highest_filled": -6.84, "lowest_empty": -2.36}, "free_adsorbate": {"highest_filled": -3.04, "lowest_empty": -2.17}, "clean_slab_on_the_mesh": {"highest_filled": -6.86, "lowest_empty": -2.3}, "with_the_adsorbate_on_the_mesh": {"highest_filled": -3.66, "lowest_empty": -2.6, "shares_of_those_on_the_adsorbate": [0.94, 0.95]}}, "HSE06": {"clean_slab_over_the_whole_zone": {"highest_filled": -7.52, "lowest_empty": -1.91}, "free_adsorbate": {"highest_filled": -3.93, "lowest_empty": -1.5}, "with_the_adsorbate_on_the_mesh": {"highest_filled": -4.5, "lowest_empty": -1.95, "shares_of_those_on_the_adsorbate": [0.95, 0.92]}}}, "runs_below": "They are those on the slab with its adsorbate, and any that ran out of memory. The references' had like inputs, and are left out with their warnings. The first steps were stopped after six on purpose, which the DFT code can call a failure.", "run_times": ["relaxations with a learned potential, and not DFT (129 atoms): 54 s on one shared H100.", "search for poses with the learned potential PET-MAD-S 1.6.0 and D3, 2 runs (129 atoms): 1,325 to 1,351 s each on 16 vCPUs (Intel Xeon).", "r²SCAN+rVV10 first steps from several poses in the DFT code, 4 runs (129 atoms): 805 to 1,665 s each on 8 vCPUs (AMD EPYC).", "r²SCAN+rVV10 relaxation, 6 runs (129 atoms): 1,144 to 2,832 s each on 8 vCPUs (AMD EPYC, Intel Xeon).", "r²SCAN+rVV10 single point, 2 runs (129 atoms): 337 to 709 s each on 8 vCPUs (AMD EPYC).", "rev-vdW-DF2 and RPBE single points (129 atoms): 331 s on 8 vCPUs (AMD EPYC).", "HSE06 single point (129 atoms): 35 s on one H200.", "ωB97M-V single point (129 atoms): 151 s on one H200."]}